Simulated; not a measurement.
{"material": "amorphous As₄₂Se₃₅Te₂₃", "family": "infrared chalcogenide glasses", "design": {"base": "As", "second": "Se", "second_percent": 35, "third": "Te", "third_percent": 23, "fourth": null, "fourth_percent": 0}, "nominal_atomic_percent": {"As": 42.0, "Se": 35.0, "Te": 23.0}, "method": "One cell of this glass, which learned potentials quenched from the melt and DFT then relaxed. One cell's values scatter about the glass's. The melts were cooled under a load, which was chosen to bring six trial glasses near their measured densities. So fast a quench leaves more disorder than a real glass has, and the composition may really crystallise or unmix. VASP then calculated the cells in r²SCAN+rVV10 at one k-point, without spin. A cell counts as relaxed if no force is over 0.15 eV/Å. A learned potential proposes how the ions follow a strain or a field, and directions in which it slides are pinned. That can leave one cell's modulus a fifth too high. The moduli are Voigt's averages, an upper bound. Neighbours are counted within 0.4 Å of the sum of their covalent radii but not across four-membered rings, and their means are over the atoms. The mean bond length averages each kind of bond's median. The formation energy is from the elements' crystals and molecules, whose runs had their own cutoff and k-meshes, with no correction. The electrons' responses are plain r²SCAN's. The spectrum is of independent electrons on a finer mesh, with the empty bands raised by HSE06's shift. Tauc's line is fitted where α is 100,000 to 400,000 per cm. The index is at 1550 nm, from that spectrum alone. The index leaves out the defects' absorption, below the Tauc gap or under 0.25 eV in r²SCAN. A nearly gapless cell's index can be a fifth from the others'.", "check_against_measurements": {"summary": "Against measurements on chalcogenide films and glasses, this method's mean error, and its root-mean-square error in a change, were: density 3% low and 4% (32 cases, and 1 with no value); Young's modulus 14% low and 20% (32 cases); index 7% high and 11% (18 cases); dielectric constant κ 4% high and 24% (8 cases, and 2 with no value); Tauc gap 22% low and 29% (27 cases). Over amorphous materials of all sorts, they were 1% high and 2% for 50 bond lengths, and 1% high and 13% for 53 coordination numbers. Between like materials the Tauc gap did no better than predicting no change. There were too few cases to judge dielectric constant κ. No formation energy or thermal conductivity was compared.", "properties": {"density": {"bar": "met", "least_change_taken_as_resolved": "10%"}, "Young's modulus": {"bar": "missed, with an error in a change of 20%, against a bar of 13% and 44% for predicting no change", "least_change_taken_as_resolved": "22%"}, "refractive index": {"bar": "missed, with an error in a change of 11%, against a bar of 3.5% and 22% for predicting no change", "least_change_taken_as_resolved": "13%"}, "mean bond length": {"bar": "missed, with an error in a change of 2.7% among films, against a bar of 2% and 22% for predicting no change", "least_change_taken_as_resolved": "4%"}, "mean coordination number": {"bar": "missed, with an error in a change of 13% (15% among films), against a bar of 10% and 69% for predicting no change", "least_change_taken_as_resolved": "17%"}}, "failed": {"Tauc gap, between like materials": "an error in a change of 29%, against a bar of 9% and 24% for predicting no change"}}, "atoms_in_the_cell": {"As": 42, "Se": 35, "Te": 23}, "density_g_per_cm3": 4.909, "youngs_modulus_gpa": 19.661, "mean_coordination": 2.46, "mean_bond_length_angstrom": 2.529, "formation_energy_ev_per_atom": 0.04, "static_dielectric_constant": 18.782, "refractive_index": 3.644, "tauc_gap_ev": 0.907, "bulk_modulus_gpa": 15.162, "shear_modulus_gpa": 7.657, "electronic_dielectric_constant": 11.844, "hse06_gap_between_levels_at_gamma_ev": 1.046, "failures": [], "structure_from_the_learned_potential": {"cubic_cell_side_angstrom": 14.413, "positions_angstrom": {"As": [[5.575, 11.157, 6.331], [3.747, 2.149, 4.633], [11.359, 11.361, 12.458], [11.247, 2.982, 8.86], [8.99, 1.64, 12.317], [7.817, 6.149, 12.17], [13.383, 13.648, 2.235], [10.593, 0.217, 11.077], [13.018, 9.689, 6.916], [7.592, 8.337, 4.781], [8.18, 11.826, 2.386], [11.31, 11.943, 4.475], [5.584, 6.992, 8.145], [9.805, 7.378, 4.073], [7.842, 2.916, 10.443], [3.723, 4.269, 8.855], [3.623, 2.222, 0.894], [5.237, 13.907, 3.244], [5.383, 13.718, 6.359], [4.359, 14.306, 0.967], [12.519, 1.26, 7.478], [12.342, 1.927, 10.876], [13.16, 8.313, 12.351], [1.28, 12.623, 5.288], [8.667, 5.176, 3.789], [12.728, 5.971, 4.861], [11.874, 12.33, 8.814], [1.394, 6.669, 0.415], [1.098, 3.854, 3.06], [8.91, 3.112, 0.913], [3.129, 11.54, 0.056], [12.988, 5.359, 10.498], [1.512, 14.035, 11.68], [13.994, 8.272, 8.725], [14.051, 9.473, 14.363], [4.059, 2.26, 11.786], [9.246, 9.029, 11.254], [2.14, 1.602, 2.813], [8.929, 10.929, 12.856], [2.379, 10.205, 10.727], [5.432, 3.719, 1.8], [2.57, 8.946, 7.447]], "Se": [[13.758, 0.562, 9.441], [11.823, 3.106, 2.148], [9.786, 7.37, 12.916], [7.011, 8.139, 10.992], [2.755, 12.325, 3.47], [13.996, 11.775, 7.69], [5.841, 11.601, 2.905], [1.68, 1.969, 12.234], [9.024, 5.445, 1.414], [3.699, 13.547, 10.992], [10.268, 3.388, 13.342], [9.104, 1.927, 8.667], [14.383, 4.409, 8.755], [3.122, 8.177, 9.761], [1.168, 4.32, 0.705], [10.843, 10.338, 7.795], [10.888, 6.834, 6.168], [11.591, 13.677, 13.069], [10.905, 13.88, 7.264], [3.471, 11.193, 7.53], [13.659, 7.416, 1.202], [4.192, 7.642, 6.252], [12.024, 9.857, 3.42], [11.853, 10.485, 0.24], [5.834, 4.651, 7.702], [8.985, 11.326, 4.624], [4.127, 1.959, 9.378], [11.958, 7.2, 9.341], [11.026, 13.517, 2.632], [8.905, 5.055, 10.311], [6.742, 2.973, 14.204], [1.204, 12.757, 13.782], [0.275, 6.547, 11.794], [6.521, 6.257, 4.181], [8.135, 12.51, 11.331]], "Te": [[4.979, 5.945, 0.439], [2.908, 9.203, 13.087], [14.08, 0.192, 4.569], [6.123, 9.324, 14.335], [2.226, 14.18, 7.33], [7.919, 8.017, 7.475], [0.244, 6.036, 6.718], [7.644, 0.638, 3.056], [0.109, 10.629, 3.214], [3.245, 7.446, 2.209], [13.542, 1.594, 1.004], [14.024, 10.213, 10.727], [7.716, 0.362, 5.817], [5.237, 11.859, 12.765], [8.263, 9.227, 1.645], [1.94, 2.364, 6.476], [3.415, 4.73, 4.009], [1.297, 8.497, 4.49], [11.891, 3.47, 4.701], [7.21, 11.076, 8.427], [6.439, 13.794, 8.764], [6.448, 14.173, 13.822], [4.107, 4.933, 11.442]]}}, "structure_relaxed_by_dft": {"cubic_cell_side_angstrom": 14.41, "positions_angstrom": {"As": [[5.644, 11.139, 6.325], [3.68, 1.983, 4.633], [11.427, 11.525, 12.375], [11.307, 3.161, 8.634], [8.87, 1.834, 12.115], [8.44, 5.679, 12.712], [13.292, 13.591, 2.247], [10.521, 0.409, 10.94], [13.018, 9.687, 6.82], [7.69, 8.384, 4.809], [8.215, 11.814, 2.334], [11.245, 11.946, 4.513], [5.639, 6.937, 8.131], [9.82, 7.215, 4.068], [7.79, 3.183, 10.224], [3.755, 4.277, 8.813], [3.598, 2.191, 0.916], [5.072, 13.611, 3.177], [5.447, 13.723, 6.411], [4.294, 14.241, 0.903], [12.456, 1.213, 7.36], [12.325, 2.047, 10.687], [13.224, 8.503, 12.297], [1.258, 12.57, 5.264], [8.493, 5.08, 3.97], [12.762, 5.87, 4.828], [11.805, 12.314, 8.742], [1.359, 6.654, 0.435], [1.052, 3.781, 3.1], [8.859, 2.902, 0.918], [3.218, 11.637, 14.344], [12.908, 5.46, 10.483], [1.506, 14.077, 11.595], [14.037, 8.346, 8.695], [14.169, 9.589, 14.341], [4.108, 2.3, 11.806], [9.147, 8.946, 11.706], [2.054, 1.511, 2.759], [9.083, 11.097, 13.047], [2.546, 10.149, 10.747], [5.335, 3.691, 1.943], [2.623, 8.928, 7.454]], "Se": [[13.697, 0.533, 9.349], [11.736, 3.092, 2.231], [10.23, 7.249, 13.119], [6.909, 8.13, 12.183], [2.622, 12.189, 3.324], [13.916, 11.839, 7.557], [5.862, 11.334, 2.723], [1.697, 1.985, 12.225], [8.964, 5.218, 1.612], [3.744, 13.567, 10.856], [10.124, 3.562, 13.289], [9.087, 2.222, 8.457], [14.34, 4.45, 8.758], [3.178, 8.117, 9.743], [1.048, 4.303, 0.756], [10.831, 10.284, 7.713], [10.982, 6.82, 6.147], [11.536, 13.891, 12.948], [10.741, 13.899, 7.26], [3.54, 11.171, 7.561], [13.622, 7.53, 1.14], [4.258, 7.643, 6.249], [11.86, 9.868, 3.398], [12.016, 10.748, 0.182], [5.878, 4.601, 7.635], [8.888, 11.41, 4.628], [4.137, 1.965, 9.397], [11.962, 7.358, 9.371], [10.944, 13.592, 2.717], [8.872, 5.34, 10.377], [6.706, 2.86, 14.247], [1.222, 12.737, 13.628], [0.217, 6.605, 11.814], [6.469, 6.405, 4.161], [8.159, 12.383, 11.314]], "Te": [[4.834, 5.795, 0.437], [2.934, 9.177, 13.138], [14.018, 0.108, 4.587], [6.21, 9.324, 0.026], [2.253, 14.102, 7.305], [7.957, 7.984, 7.496], [0.254, 6.047, 6.727], [7.47, 0.456, 2.919], [0.026, 10.581, 3.201], [3.163, 7.369, 2.277], [13.489, 1.595, 1.112], [14.197, 10.318, 10.629], [7.693, 0.462, 5.695], [5.252, 12.014, 12.528], [8.483, 9.125, 1.566], [1.913, 2.306, 6.528], [3.45, 4.563, 4.024], [1.25, 8.42, 4.451], [11.746, 3.417, 4.767], [7.267, 11.048, 8.407], [6.589, 13.793, 8.801], [6.442, 14.294, 13.801], [4.205, 4.909, 11.393]]}}, "run_times": ["melt and quench on a learned NEP in LAMMPS, and an anneal on PET-MAD-S 1.6, 6 runs (100 atoms): 1,025 to 1,123 s each on 4 vCPUs (AMD EPYC).", "r²SCAN+rVV10 relaxation in VASP, 6 runs (100 atoms): 778 to 1,362 s each on 16 vCPUs (AMD EPYC, Intel Xeon).", "r²SCAN response to a field in VASP, 4 runs (100 atoms): 1,414 to 2,799 s each on 16 vCPUs (AMD EPYC, Intel Xeon).", "r²SCAN+rVV10 force constants in VASP, 4 runs (100 atoms): 413 to 706 s each on 16 vCPUs (AMD EPYC, Intel Xeon).", "r²SCAN+rVV10 elastic constants in VASP, 6 runs (100 atoms): 621 to 1,437 s each on 16 vCPUs (AMD EPYC, Intel Xeon).", "HSE06 levels in VASP, 4 runs (100 atoms): 167 to 262 s each on 16 vCPUs (AMD EPYC, Intel Xeon).", "r²SCAN optical spectrum in VASP, 4 runs (100 atoms): 364 to 536 s each on 16 vCPUs (Intel Xeon)."]}